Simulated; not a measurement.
{"formula": "C13H14N2O4", "space_group": "P2_1", "property": "band gap", "method": {"name": "HSE06, without phonons or spin–orbit coupling, but for the values that name the coupling", "program": "dft", "known_error": "In our tests on crystals of molecules or rare-gas atoms, HSE06's gap was 2 to 4.6 eV narrower than our G₀W₀'s and 3.8 narrower than one measured band gap, though 0.3 above one edge of absorption."}, "notes": ["HSE06's band edges were sought on its k-mesh, at points where the ground state's bands lie at or near their edges, and where its own levels pointed to a narrower gap. So a place that symmetry doesn't fix is usually taken from those bands, and is only rough.", "Coordinates of k are in the reciprocal axes of the conventional cell."], "values": {"band_gap_eV": 4.3, "gap_type": "indirect, but nearly direct", "valence_top_at": "zone-boundary point k = (0.5, 0, 0)", "conduction_bottom_at": "near k = (0.5, 0.25, −0.5)", "least_direct_gap_eV": 4.32, "least_direct_gap_at": "zone-boundary point k = (0.5, 0, 0)", "band_gap_with_spin_orbit_eV": 4.3}, "structure": {"cell": {"a": 6.314, "b": 9.141, "c": 10.135, "beta": 103.3}, "sites": [["C", "2a", 0.0026, 0, 0.0506], ["C", "2a", 0.0229, 0.856, 0.6695], ["C", "2a", 0.0362, 0.8684, 0.1467], ["C", "2a", 0.0794, 0.1172, 0.6995], ["C", "2a", 0.1415, 0.6405, 0.3559], ["C", "2a", 0.1587, 0.9741, 0.7142], ["C", "2a", 0.1915, 0.8958, 0.2838], ["C", "2a", 0.1983, 0.3815, 0.3896], ["C", "2a", 0.2285, 0.4776, 0.0355], ["C", "2a", 0.2309, 0.2448, 0.7347], ["C", "2a", 0.2795, 0.5226, 0.4014], ["C", "2a", 0.3041, 0.6815, 0.7403], ["C", "2a", 0.3409, 0.3873, 0.9464], ["H", "2a", 0.0124, 0.0996, 0.1113], ["H", "2a", 0.1059, 0.7755, 0.1021], ["H", "2a", 0.1276, 1.004, -0.0073], ["H", "2a", 0.2293, 0.4152, 0.128], ["H", "2a", 0.2176, 0.314, 0.6447], ["H", "2a", 0.2771, 0.1756, 0.3916], ["H", "2a", 0.3185, 0.5788, 0.0654], ["H", "2a", 0.3288, 0.9562, 0.7613], ["H", "2a", 0.3241, 0.5647, 0.7286], ["H", "2a", 0.3388, 0.7123, 0.8474], ["H", "2a", 0.3623, 0.7968, 0.451], ["H", "2a", 0.3997, 0.2088, 0.7664], ["H", "2a", 0.4155, 0.7388, 0.6903], ["H", "2a", 0.4509, 0.5399, 0.4461], ["O", "2a", 0.0832, 0.7137, 0.6756], ["O", "2a", 0.2894, 0.0125, 0.3113], ["O", "2a", 0.3343, 0.2684, 0.4354], ["O", "2a", 0.4632, 0.8647, 0.0379], ["N", "2a", 0.185, 0.333, 0.8434], ["N", "2a", 0.2308, 0.7827, 0.3723]], "relaxed_in": "r²SCAN+rVV10", "starting_structure": "a measured one from the Crystallography Open Database"}, "ground_state": {"method": "r²SCAN+rVV10", "program": "dft", "energy_above_hull_meV_per_atom": 193, "band_gap_eV": 3.44, "magnetic_order": "none"}, "notes_on_the_results": {"notes": ["Spin–orbit coupling doesn't change the gap in r²SCAN on this structure, and so is taken not to change HSE06's."]}, "run_times": {"this_property": ["HSE06 single point with band energies (66 atoms, 12 k-points, bands at 8 k-points): 88 s on 16 vCPUs (Intel Xeon).", "r²SCAN single point, 2 runs (66 atoms): 19 s (20 k-points) and 27 s (72 k-points) on 16 vCPUs (Intel Xeon).", "r²SCAN single point with band energies, 3 runs (66 atoms, 20 k-points): from 20 s (bands at 47 k-points) to 59 s (bands at 51 k-points) on 16 vCPUs, summing to 1.7 min.", "r²SCAN+SOC single point with band energies (66 atoms, 20 k-points, with a search for the band edges over many further k-points): 2.5 min on 16 vCPUs (Intel Xeon).", "Together these used 1.7 vCPU-hours.", "Of these, the runs added for a study of the band edges with spin–orbit coupling (methods run: r²SCAN, r²SCAN+SOC) used 80 vCPU-minutes.", "A calculation may also rest on runs that weren't added for it."]}}